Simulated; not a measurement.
{"formula": "Ca2Pt3AgZn4", "space_group": "P-4m2", "property": "optical response and colour of a metal", "method": {"name": "r²SCAN", "program": "dft", "known_error": "In our tests on 21 metals, its reflectance near 633 nm missed the measured one by 4 percentage points in the median, but by 19 to 28 in copper, TiN and AuAl₂, and in an earlier test by 38 in VN."}, "notes": ["The spectrum is that of independent particles, without local fields or spin–orbit coupling. The free electrons' damping isn't calculated, but taken as 0.1 eV. The transitions between bands are smeared by 0.1 eV, and their lifetimes, which would smooth peaks and dips, are left out.", "A reflectance is a flat surface's at normal incidence, and the colour is that of its mirror reflection in daylight. They and ε are means over polarisations. The film is free-standing and has that mean ε, and the sunlight is AM1.5G. The sphere is far smaller than the wavelength, and a value for a range is a mean over photon energy.", "The lowest plasmon is taken as the first energy at which ε₁ rises through zero with an ε₂ under 2, or under 5 if that zero is sharp. The strongest peak of energy loss can lie far higher. Over 8 eV ε₁ often grazes zero, so the plasmon can be many eV wide, and another zero could have counted. Its energy hasn't been tested against measurement."], "structure": {"cell": {"a": 4.106, "c": 11.069}, "sites": [["Ca", "2g", 0, 0.5, 0.2586], ["Pt", "1a", 0, 0, 0], ["Pt", "2g", 0, 0.5, 0.638], ["Ag", "1b", 0.5, 0.5, 0], ["Zn", "1c", 0.5, 0.5, 0.5], ["Zn", "1d", 0, 0, 0.5], ["Zn", "2g", 0, 0.5, 0.8608]], "relaxed_in": "r²SCAN", "starting_structure": "a calculated one from the Alexandria database"}, "values": {"unscreened_plasma_energy_of_free_electrons_eV": 4.62, "polarisation_of_plasmon_and_onset": "none, as they are those of the mean ε", "lowest_plasmon_eV": 10.31, "interband_onset_eV": null, "reflectance_percent": {"450 nm": 55, "550 nm": 66, "633 nm": 64, "650 nm": 64}, "permittivity_at_633_nm": {"ε1": -8.9, "ε2": 16}, "interband_ε2": {"0.5 eV": 82, "0.75 eV": 75, "1 eV": 41, "1.25 eV": 25, "1.5 eV": 21, "2 eV": 16, "3 eV": 8.3, "5 eV": 4.3}, "plasmonic_quality_−ε1/ε2_at_633_nm": 0.55, "colour_CIELAB": {"L*": 84, "a*": -3, "b*": 8, "C*": 9}, "sunlight_absorbed_by_an_opaque_piece_percent": 32, "daylight_through_a_10_nm_film_percent": 30, "width_of_hyperbolic_range_eV": 0.0, "absorption_of_a_small_sphere_in_water_um2_per_um3": {"400 to 700 nm": 23, "700 to 1350 nm": 4.8}, "mean_interband_ε2_from_800_to_2500_nm": 47}, "ground_state": {"method": "r²SCAN", "program": "dft", "energy_above_hull_meV_per_atom": 47, "magnetic_order": "none"}, "notes_on_the_results": {"notes": ["The free electrons' plasma energy is 4.62 eV (4.6 across c and 4.7 along c). The mean ε₁ first rises through zero at 7.16 eV, but with an ε₂ of 2.4 that is too damped to count as a plasmon. With such a loss a zero counts only if its width is under a fifth of its energy, and this one's width is 3.43 eV. The lowest zero that is sharp, or has little loss, is the plasmon at 10.31 eV.", "The mean ε₂ of the transitions between bands is already over 1 at 0.3 eV, the lowest energy that is looked at, so no onset is given. A clear window, in which it stays under 1 just above the plasmon, is looked for only where the plasmon lies under 5 eV.", "At 633 nm, by axis, ε is −5.5 + 18i across c and −16 + 12i along c. Depending on the polarisation, it reflects 59% across c and 76% along c, a contrast of 17 points.", "The absorption of a small sphere of it in water has no strong, clear peak between 0.5 and 5 eV, but rises to 104 μm² per μm³ by 5 eV. The sphere's plasmon needs ε₁ near −3.5 and a small ε₂.", "From 7.82 eV to 7.91 eV, ε₁ is negative for one polarisation and positive for another, and that is the widest of several such stretches. But to count as hyperbolic it has to be larger in size than ε₂ in both, and no such range is 0.05 eV wide. Within that stretch it comes nearest at 7.88 eV, where ε is 0.16 + 2.9i across c and −0.02 + 2.6i along c."]}, "run_times": {"this_property": ["r²SCAN single point with independent-particle optics (10 atoms, 324 k-points, 162-point k-mesh for the optics, 155 bands, k·p interpolation between the k-points): 2.1 min on 4 vCPUs (AMD EPYC)."]}}